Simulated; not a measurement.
{"formula": "KAuTe2", "space_group": "P4/mbm", "property": "Bader charges", "method": {"name": "r²SCAN+rVV10, with Bader's analysis of the density", "program": "our DFT code", "known_error": "In our tests on over 100 crystals, our DFT code's and VASP's mean charges of an element differed by 0.01 e in the median, and by about 0.3 e at most, in perchlorates, where our DFT code's match a calculation with all the electrons."}, "notes": ["A Bader charge is not an oxidation state: in a salt it's usually smaller, and in an alloy it also counts how the atoms share the space.", "Our own script averages the atoms' charges, and gives any maximum of the density on a bond between two like atoms of a non-metal or metalloid to those atoms.", "The values leave out spin–orbit coupling.", "The remaining notes are on the crystal's structure and ground state.", "Without spin–orbit coupling, a narrow gap in r²SCAN+rVV10 of a compound of Sb, Te, Hg or Tl can be too wide as well as too narrow."], "values": {"mean_charges_e": {"K": 0.8, "Au": -0.28, "Te": -0.26}, "mean_basin_volumes_Å3": {"K": 21.9, "Au": 27.8, "Te": 40.4}}, "structure": {"cell": {"a": 8.104, "c": 3.979}, "sites": [["K", "2a", 0, 0, 0], ["Au", "2d", 0, 0.5, 0], ["Te", "4h", 0.1553, 0.6553, 0.5]], "relaxed_in": "r²SCAN+rVV10", "starting_structure": "a calculated one from the Alexandria database"}, "ground_state": {"method": "r²SCAN+rVV10", "program": "our DFT code", "energy_above_hull_meV_per_atom": 0, "magnetic_order": "none"}, "repeats": [{"of": "Bader's analysis", "report": ["The program critic2 divided VASP's r²SCAN+rVV10 density of our DFT code's structure among the atoms by Bader's method.", "Bader charges, in e, as each element's mean: K +0.80, Au −0.30 and Te −0.25."]}], "run_times": {"this_property": ["Our DFT code, r²SCAN+rVV10 single point with Bader charges (8 atoms, 160 k-points): 27 s on 4 vCPUs (Intel Xeon)."]}}